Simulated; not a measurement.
{"formula": "CoSnS", "space_group": "P2_1/c", "property": "effective masses", "method": {"name": "r²SCAN without spin–orbit coupling or phonons, as the bare bands' conductivity masses, averaged over each edge's carriers at 300 K", "program": "The DFT code and BoltzTraP2 26.3.1", "known_error": "We have no test on the edges of a gap that may lie between d levels, whose masses depend strongly on the functional."}, "notes": ["A carrier's mass is the harmonic mean over directions.", "The distance to the next band is the least at one k-point, among the states within 0.1 eV of the edge.", "Coordinates of k are in the reciprocal axes of the conventional cell.", "The remaining notes are on the crystal's structure and ground state.", "r²SCAN puts the magnetic metals Cr, Fe and Co too low in energy beside many of their compounds, so this crystal's energy above the hull may be too high."], "caution": "Some of these results are doubtful; see the notes after them.", "values": {"electron_mass_mₑ": 1.4, "electron_masses_by_direction_mₑ": {"at 6° from c": 0.62, "along b": 4.1, "at 6° from the normal to the bc plane": 4.2}, "electron_density_of_states_mass_mₑ": 3.3, "effective_density_of_conduction_states_at_300_K_per_cm3": 1.5e+20, "conduction_bottom_at": "zone-boundary point k = (0.5, 0, 0)", "distance_to_the_next_conduction_band_eV": 0.25, "hole_mass_mₑ": 0.42, "hole_masses_by_direction_mₑ": {"normal to the ab plane": 0.35, "along a": 0.45, "along b": 0.5}, "hole_density_of_states_mass_mₑ": 0.63, "effective_density_of_valence_states_at_300_K_per_cm3": 1.3e+19, "valence_top_at": "near k = (0.32, 0, 0.23)", "distance_to_the_next_valence_band_eV": 0.34}, "structure": {"cell": {"a": 6.027, "b": 5.924, "c": 6.02, "beta": 112.75}, "sites": [["Co", "4e", 0.1923, 0.0201, 0.192], ["Sn", "4e", 0.3534, 0.6351, 0.1282], ["S", "4e", 0.1436, 0.1373, 0.8278]], "relaxed_in": "r²SCAN", "starting_structure": "a guess, made by putting other elements into another crystal's structure, and relaxing or resizing it with learned potentials"}, "ground_state": {"method": "r²SCAN", "program": "dft", "energy_above_hull_meV_per_atom": 4, "magnetic_order": "none"}, "notes_on_the_results": {"notes": ["The gap of these bands, 0.21 eV, is well under HSE06's with spin–orbit coupling, 0.42, but HSE06 can overstate the gaps of such compounds, so either may be the nearer.", "The remaining notes are on the crystal's structure and ground state.", "An estimate puts this formula's other structure higher. It rests on a stored DFT result in the DFT code's r²SCAN+rVV10, shifted by a fit to the scale of the DFT code's r²SCAN. Only the shift depends on a structure that a learned potential relaxed.", "In r²SCAN, a gap as narrow as this crystal's is often half the real one, or less."]}, "run_times": {"this_property": ["r²SCAN single point with band energies, 5 runs (12 atoms, 120 k-points): from 12 s (bands at 251 k-points) to 26 s (bands at 287 k-points) on 16 vCPUs (AMD EPYC), summing to 89 s.", "r²SCAN single point with band energies, 2 runs (12 atoms, 120 k-points): 17 s (bands at 1 k-point) and 25 s (bands at 34 k-points) on 4 vCPUs (AMD EPYC).", "BoltzTraP2, band interpolation and Boltzmann transport (12 atoms, 6 bands, 610 irreducible k-points): 28 s on 4 vCPUs (Intel Xeon).", "Together these used 28 vCPU-minutes."]}}